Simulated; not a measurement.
{"formula": "Ba3Sb4", "space_group": "Fdd2", "property": "effective masses", "method": {"name": "r²SCAN+rVV10 without spin–orbit coupling or phonons, as the bare bands' conductivity masses, averaged over each edge's carriers at 300 K", "program": "The DFT code and BoltzTraP2 26.3.1", "known_error": "In our tests against HSE06 with spin–orbit coupling, r²SCAN's mean masses were 8% off for the electrons of 12 semiconductors and 13% off for the holes of nine, which were mostly too light."}, "notes": ["A carrier's mass is the harmonic mean over directions.", "The distance to the next band is the least at one k-point, among the states within 0.1 eV of the edge.", "Spin–orbit coupling on its heavy atoms can change the masses markedly.", "Coordinates of k are in the reciprocal axes of the conventional cell.", "The remaining notes are on the crystal's structure and ground state.", "Without spin–orbit coupling, a narrow gap in r²SCAN+rVV10 of a compound of Sb, Te, Hg or Tl can be too wide as well as too narrow."], "structure": {"cell": {"a": 16.561, "b": 20.052, "c": 6.666}, "sites": [["Ba", "8a", 0, 0, 0], ["Ba", "16b", 0.0033, 0.1664, 0.47], ["Sb", "16b", 0.0837, 0.3311, 0.4737], ["Sb", "16b", 0.0881, 0.496, 0.0035]], "relaxed_in": "r²SCAN+rVV10", "starting_structure": "a calculated one, made by putting other elements into a structure from the Materials Project or the Crystallography Open Database and relaxing it with the learned potential PET-OMat"}, "values": {"electron_mass_mₑ": 0.44, "electron_masses_by_direction_mₑ": {"along c": 0.29, "along b": 0.36, "along a": 1.5}, "electron_density_of_states_mass_mₑ": 0.49, "effective_density_of_conduction_states_at_300_K_per_cm3": 8.6e+18, "conduction_bottom_at": "Γ", "distance_to_the_next_conduction_band_eV": 0.04, "hole_mass_mₑ": 1.5, "hole_masses_by_direction_mₑ": {"along a": 0.98, "along c": 1.3, "along b": 5.0}, "hole_density_of_states_mass_mₑ": 3.3, "effective_density_of_valence_states_at_300_K_per_cm3": 1.5e+20, "valence_top_at": "near k = (0, 0, 0.41)", "distance_to_the_next_valence_band_eV": 0.0}, "ground_state": {"method": "r²SCAN+rVV10", "program": "dft", "energy_above_hull_meV_per_atom": 0, "magnetic_order": "none"}, "run_times": {"this_property": ["r²SCAN+rVV10 single point with band energies, 6 runs (14 atoms, 48 k-points): from 23 s (bands at 37 k-points) to 2.4 min (bands at 320 k-points) on 16 vCPUs (AMD EPYC), summing to 7.7 min.", "BoltzTraP2, band interpolation and Boltzmann transport (14 atoms, 6 bands, 685 irreducible k-points): 18 s on 4 vCPUs (AMD EPYC).", "Together these used 2.1 vCPU-hours."]}}